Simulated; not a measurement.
{"formula": "C7H7BrOS", "space_group": "P2_12_12_1", "property": "band gap", "method": {"name": "HSE06, without phonons or spin–orbit coupling, but for the values that name the coupling", "program": "dft", "known_error": "In our tests on crystals of molecules or rare-gas atoms, HSE06's gap was 2 to 4.6 eV narrower than our G₀W₀'s and 3.8 narrower than one measured band gap, though 0.3 above one edge of absorption."}, "notes": ["HSE06's band edges were sought on its k-mesh, at points where the ground state's bands lie at or near their edges, and where its own levels pointed to a narrower gap. So a place that symmetry doesn't fix is usually taken from those bands, and is only rough.", "Coordinates of k are in the reciprocal axes of the conventional cell."], "structure": {"cell": {"a": 8.505, "b": 9.396, "c": 9.982}, "sites": [["C", "4a", 0.0238, 0.1309, 0.4928], ["C", "4a", 0.0403, 0.1437, 0.3552], ["C", "4a", 0.0687, 0.2437, 0.5745], ["C", "4a", 0.1023, 0.2684, 0.3023], ["C", "4a", 0.1275, 0.3693, 0.5214], ["C", "4a", 0.1465, 0.3819, 0.3831], ["C", "4a", 0.1897, 0.0931, 0.7785], ["H", "4a", 0.0235, 0.5337, 0.9644], ["H", "4a", 0.0052, 0.0576, 0.2898], ["H", "4a", 0.161, 0.4558, 0.5874], ["H", "4a", 0.1551, -0.0018, 0.723], ["H", "4a", 0.198, 0.4776, 0.3411], ["H", "4a", 0.192, 0.0708, 0.8857], ["H", "4a", 0.1976, 0.8652, 0.2444], ["O", "4a", 0.1054, 0.3628, 0.8127], ["S", "4a", 0.0425, 0.2281, 0.7519], ["Br", "4a", 0.1222, 0.2834, 0.1129]], "relaxed_in": "r²SCAN+rVV10", "starting_structure": "a measured one from the Crystallography Open Database"}, "values": {"band_gap_eV": 4.57, "gap_type": "indirect", "valence_top_at": "zone-boundary point k = (0, 0.5, 0.5)", "conduction_bottom_at": "Γ", "least_direct_gap_eV": 4.65, "least_direct_gap_at": "near k = (0.18, 0, 0)", "band_gap_with_spin_orbit_eV": 4.57}, "ground_state": {"method": "r²SCAN+rVV10", "program": "dft", "energy_above_hull_meV_per_atom": 234, "band_gap_eV": 3.66, "magnetic_order": "none"}, "notes_on_the_results": {"notes": ["Spin–orbit coupling doesn't change the gap in r²SCAN on this structure, and so is taken not to change HSE06's.", "The remaining notes are on the crystal's structure and ground state.", "Its volume ends 7% smaller than in the measured structure from which it began. The calculation leaves out thermal and zero-point expansion."]}, "run_times": {"this_property": ["HSE06 single point with band energies (68 atoms, 8 k-points, bands at 6 k-points): 35 s on 32 vCPUs (AMD EPYC).", "r²SCAN single point, 2 runs (68 atoms): 20 s (54 k-points) and 27 s (3×3×3 k-mesh) on 16 vCPUs (Intel Xeon).", "r²SCAN single point with band energies, 3 runs (68 atoms, 3×3×3 k-mesh): from 20 s (bands at 25 k-points) to 78 s (bands at 48 k-points) on 16 vCPUs, summing to 2.0 min.", "r²SCAN+SOC single point with band energies (68 atoms, 3×3×3 k-mesh, with a search for the band edges over many further k-points): 3.5 min on 16 vCPUs (AMD EPYC).", "Together these used 2.0 vCPU-hours.", "Of these, the runs added for a study of the band edges with spin–orbit coupling (methods run: r²SCAN, r²SCAN+SOC) used 1.7 vCPU-hours.", "A calculation may also rest on runs that weren't added for it."]}}